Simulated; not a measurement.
{"formula": "CsIrP", "space_group": "P4/nmm", "property": "relaxed structure and formation energy", "method": {"name": "r²SCAN+rVV10", "program": "our DFT code", "known_error": "On layered crystals in our tests, it missed measured formation enthalpies by 0.08 eV per atom and volumes by 1.9% on average. Its competing phases and elements may have used any of our builds. Put on one zero, their energies agreed within 0.13 meV per atom in nine of ten, but about one magnetic run in fifty ended in another state."}, "notes": ["A learned potential took the relaxation's first steps, and DFT finished it. No distortion of lower symmetry was looked for, except any that an order of spins or orbitals brings, so the crystal may be unstable against one.", "The values with spin–orbit coupling rest on a further run, with no atom moved and the spins started along c. All the others leave it out. In our tests on six compounds, our DFT code and VASP differed by 0.01 eV per atom on average in the coupling's effect on the formation energy.", "The hull is built from a list of measured and predicted phases of these elements, in the same method. Most of those were relaxed by a learned potential and then loosely by DFT, which in a few left the potential's cell as it was.", "In our tests the cohesive energies of 22 transition metals missed by 0.4 eV per atom on average, and a compound carries its elements' errors in proportion.", "The states at the Fermi level are averaged over about 0.1 eV.", "The formation energy is relative to bcc Cs, fcc Ir and black P (measured enthalpies usually start from red P or else from white P, which lies higher).", "Our list of phases has no other structure of this formula, so none was compared."], "caution": "Some of these results are doubtful; see the notes after them.", "structure": {"origin_choice": 2, "cell": {"a": 3.959, "c": 11.815}, "sites": [["Cs", "2c", 0.25, 0.25, 0.284], ["Ir", "2a", 0.75, 0.25, 0], ["P", "2c", 0.25, 0.25, 0.8928]], "relaxed_in": "r²SCAN+rVV10", "before_relaxation": {"source": "a calculated one from the Alexandria database", "space_group": "P4/nmm", "origin_choice": 2, "cell": {"a": 4.003, "c": 11.976}, "sites": [["Cs", "2c", 0.25, 0.25, 0.2848], ["Ir", "2a", 0.75, 0.25, 0], ["P", "2c", 0.25, 0.25, 0.8933]]}}, "values": {"formation_energy_eV_per_atom": -0.635, "energy_above_hull_meV_per_atom": 0, "cohesive_energy_eV_per_atom": 4.61, "band_gap_eV": 0.0, "states_at_fermi_level_per_eV_per_atom": 0.34, "unenhanced_sommerfeld_coefficient_mJ_per_K2_per_mol_of_atoms": 0.81, "density_g_per_cm3": 6.39, "volume_Å3_per_atom": 30.86, "magnetic_order": "ferromagnetic", "kind_of_order_is_decided_in_this_method": false, "net_moment_μB_per_formula_unit": 0.25, "formation_energy_with_spin_orbit_eV_per_atom": -0.615, "band_gap_with_spin_orbit_eV": 0.0, "states_at_fermi_level_with_spin_orbit_per_eV_per_atom": 0.35, "dimensions_of_bonding": 2, "is_polar": false, "nearest_neighbours_Å": {"Ir–P": 2.35, "Cs–P": 3.49}, "neighbours": {"Cs": "4 P at 3.49 Å [CsP₄, all to one side, with angles of 69 and 107°]", "Ir": "4 P at 2.35 Å and 4 Ir at 2.80 Å [IrP₄ tetrahedron, angles 107 to 115°]", "P": "4 Ir at 2.35 Å and 4 Cs at 3.49 Å [PIr₄Cs₄ square antiprism]"}, "shortest_distances_of_other_pairs_Å": {"Cs–Ir": 3.9, "Cs–Cs": 3.96}, "lowest_mixture_of_other_formulas": [{"formula": "CsIr2P2", "space_group": "I4/mmm", "share_of_atoms": 0.833, "formation_energy_eV_per_atom": -0.752, "structure_is_from": "the Materials Project"}, {"formula": "Cs", "share_of_atoms": 0.167}], "energy_above_that_mixture_meV_per_atom": -8}, "notes_on_the_results": {"notes": ["Through its 4 P, Ir shares edges with 4 Ir, and corners with 4 Ir (Ir–P–Ir 115°). That count leaves out Cs.", "The strongest bonds, judged by their lengths, form layers, and the shortest contact between those is Cs–Cs at 5.82 Å.", "The relaxed crystal is itself among the listed phases, one from Alexandria.", "The magnetic order is undecided, since no order with opposed spins was tried. DFT often gives a metal weak moments that the real one lacks, so this one's may not be real."]}, "run_times": {"relaxation_and_ground_state": ["The learned potential PET-MAD, first guess at the structure, which DFT may not use (6 atoms): 18 s on 4 vCPUs (AMD EPYC).", "Our DFT code, r²SCAN+rVV10 single point, 4 runs (6 atoms): from 4 s (243 k-points, light settings) to 18 s (243 k-points, spin-polarised, light settings) on 4 vCPUs, summing to 46 s.", "Our DFT code, r²SCAN+rVV10 relaxation, 3 runs (6 atoms): from 8 s (486 k-points, spin-polarised, 5 steps) to 30 s (486 k-points, 7 steps) on 16 vCPUs, summing to 47 s.", "Our DFT code, r²SCAN+rVV10 single point with band energies (6 atoms, 486 k-points, bands at 126 k-points, spin-polarised): 16 s on 16 vCPUs (Intel Xeon).", "Our DFT code, r²SCAN+rVV10 single point with density of states (6 atoms, 128 k-points, 1,024-point k-mesh for the density of states, spin-polarised): 9 s on 16 vCPUs (Intel Xeon).", "Our DFT code, r²SCAN+rVV10+SOC single point with density of states (6 atoms, 128 k-points, 1,024-point k-mesh for the density of states): 23 s on 16 vCPUs (Intel Xeon).", "Together these used 30 vCPU-minutes."]}}